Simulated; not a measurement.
{"formula": "Tl2Hg3Se4", "space_group": "C2/c", "property": "the band gap in LAK, TASK, mTASK or HLE17, semilocal stand-ins for a hybrid", "method": {"name": "a meta-GGA made for gaps, starting from the crystal as relaxed in r²SCAN+rVV10", "program": "VASP 6.6.1", "settings": {"functional": "mTASK"}, "run_in": "mTASK", "in_general": "Each meta-GGA is self-consistent on the ground state's structure and magnetic order, without spin–orbit coupling. In our tests against measured gaps, mean errors for s–p semiconductors and wide-gap insulators were: TASK +0.1 and −0.5 eV, mTASK +0.4 and +0.5, LAK −0.2 and −2.4, HLE17 −0.3 and −1.7, and r²SCAN −0.6 and −2.5. All were low for oxides with empty d shells, and TASK averaged −0.7 in oxides and fluorides. VASP gives the levels, and our own scripts find the band edges. Any check in GPAW calls Libxc through a wrapper of our own for LAK and HLE17, and makes some of its PAW files afresh.", "caveats": ["With Tl, Pb or Bi, mTASK's gaps lay 1.0 eV over the measured ones on average in our six tests, partly for want of spin–orbit coupling."]}, "notes": ["With Tl, Pb or Bi, mTASK's gaps lay 1.0 eV over the measured ones on average in our six tests, partly for want of spin–orbit coupling."], "values": {"band_gap_in_mTASK_in_eV": 1.99, "excess_of_the_least_direct_gap_over_the_band_gap_in_mTASK_in_eV": 0.02}, "structure": {"cell": {"a": 12.01, "b": 6.972, "c": 13.282, "beta": 116.2}, "sites": [["Tl", "8f", 0.1661, 0.0861, 0.0472], ["Hg", "4e", 0, 0.1349, 0.25], ["Hg", "8f", 0.0572, 0.3802, 0.6528], ["Se", "8f", 0.0987, 0.3597, 0.4325], ["Se", "8f", 0.1839, 0.1026, 0.7624]], "relaxed_in": "r²SCAN+rVV10", "starting_structure": "a measured one from the Crystallography Open Database"}, "notes_on_the_results": {"notes": ["Band gap in mTASK, by VASP, on the structure that r²SCAN+rVV10 gave: 1.99 eV, indirect, from a point near k = (0.79, 0.34, −0.32) to Γ. The least direct gap is 2.02 eV, at Γ. Here k is in the reciprocal axes of the conventional cell.", "Band gap in r²SCAN+rVV10 itself, by our DFT code in the ground state: 1.35 eV, indirect, from a point near k = (0.87, 0.32, −0.32) to Γ."]}, "run_times": {"this_calculation": ["VASP, mTASK ground state and band-edge search (18 atoms, 24 k-points): 21 min on 16 vCPUs (AMD EPYC)."]}}